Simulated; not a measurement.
{"formula": "HoCrTeO6", "space_group": "P-31c", "property": "phonon spectrum", "method": {"name": "harmonic phonons by finite displacements in r²SCAN+U", "program": "Our DFT code for the forces and phonopy 4.13 for the interpolation, with our own scripts for the force constants and sums", "known_error": "In our tests of r²SCAN on magnetic insulators, mostly with a U, the highest optical frequency at Γ, without any longitudinal shift, was typically 1% from the measured one and at worst 35% (17 crystals), and the entropy, which lacks the spins' part, up to 22% too low (4)."}, "notes": ["The force constants are from frozen waves at 6 distinct wavevectors, on a superlattice that is at least 10 Å across. One 10.5 Å across wasn't run, since it might have passed our limits on one calculation's memory, time or number of runs.", "Its magnetic state has less symmetry than its space group, as has any distortion that comes with it, which can split modes, and where it makes two kinds of one named point, the softer is listed.", "The LO–TO splitting is from Born charges and ε∞ found by perturbation theory in our DFT code with PBEsol+U, on the crystal as relaxed in PBEsol+U, with a U of 2.8 eV on Cr, so the longitudinal modes and the highest frequency are less sure than the rest.", "The sums over the modes are given whether or not the crystal survives to each temperature, and leave out anharmonicity, thermal expansion and the spins' part.", "The sums also lack the part of the 4f electrons that are held in the core.", "An instability between the calculated wavevectors could be missed, as could a weak one to a uniform strain.", "The Debye temperature is that of a Debye spectrum with the same mean frequency, and can lie far from the usual one, which rests on the sound waves.", "The dispersion's lines are in the reciprocal axes of the conventional cell, and run from Γ up to the wave that doubles the primitive cell. A point with * is interpolated, which is least sure for the lowest branches, and can make a real mode imaginary. At ζ = 0 the longitudinal modes have their shift for that direction. The moments make some equivalent directions unlike. Each line is only one of those, and its indices don't say which.", "Our tests of these vibrations against measurement had no crystal with a partly filled 4f shell in the core.", "The values leave out spin–orbit coupling.", "The remaining notes are on the crystal's structure and ground state.", "Ho is calculated as trivalent, with its 4f electrons held in the core, so their moment and levels are left out. Its PAW file is pslibrary's, regenerated with an added f projector that was set by agreement with VASP.", "In our tests on oxides, the gap in r²SCAN with a U missed measured ones by 0.5 eV on average, and was about as often too wide as too narrow.", "The ground state's values with spin–orbit coupling are our DFT code's without it, plus the changes that VASP finds in r²SCAN+U, since our DFT code can't add it with our PAW files that hold 4f electrons in the core.", "r²SCAN+U can choose the wrong magnetic order, or give one to a crystal that really has none."], "caution": "The crystal's structure or ground state is in some doubt; see the notes after the results.", "structure": {"cell": {"a": 5.113, "c": 9.656}, "sites": [["Ho", "2b", 0, 0, 0], ["Cr", "2c", "1/3", "2/3", 0.25], ["Te", "2d", "2/3", "1/3", 0.25], ["O", "12i", 0.009, 0.3642, 0.6395]], "relaxed_in": "r²SCAN+U (U = 1 eV on Cr)", "starting_structure": "a calculated one from the Materials Project"}, "values": {"has_imaginary_modes": false, "highest_frequency_cm-1": 747, "optical_frequencies_at_gamma_cm-1": [108, 108, 112, 112, 145, 145, 146, 148, 175, 213, 217, 227, 227, 268, 268, 291, 330, 335, 336, 354, 354, 354, 377, 378, 385, 386, 388, 474, 474, 489, 490, 503, 503, 512, 512, 528, 547, 585, 585, 587, 593, 611, 611, 611, 666, 666, 682, 682, 715, 722, 747], "frequencies_at_zone_boundary_cm-1": {"M": [57, 88, 103, 108, 117, 118, 119, 125, 151, 151, 175, 187, 205, 213, 257, 259, 268, 270, 303, 304, 315, 315, 316, 331, 334, 336, 383, 389, 395, 404, 490, 494, 498, 498, 506, 513, 520, 526, 529, 535, 598, 605, 621, 624, 626, 628, 644, 645, 664, 665, 707, 710, 724, 730], "A": [62, 62, 62, 62, 91, 91, 137, 137, 137, 137, 190, 190, 220, 220, 247, 247, 247, 247, 308, 308, 346, 346, 346, 346, 376, 376, 382, 382, 382, 382, 480, 480, 480, 480, 509, 509, 509, 509, 550, 550, 590, 590, 597, 597, 597, 597, 675, 675, 675, 675, 718, 718, 745, 745], "L": [88, 88, 100, 100, 113, 113, 119, 119, 153, 153, 179, 179, 208, 208, 253, 253, 277, 277, 307, 307, 310, 310, 324, 324, 335, 335, 387, 387, 400, 400, 493, 493, 498, 498, 509, 509, 524, 524, 532, 532, 604, 604, 618, 618, 630, 630, 635, 635, 672, 672, 708, 708, 726, 726]}, "dispersion_cm-1": {"(ζ, 0, 0)": {"ζ = 0": [0, 0, 0, 108, 108, 112, 112, 145, 146, 148, 166, 175, 213, 217, 227, 229, 268, 268, 291, 330, 335, 354, 354, 354, 354, 377, 378, 385, 386, 388, 474, 489, 490, 495, 503, 512, 512, 528, 547, 564, 585, 587, 593, 611, 611, 611, 626, 666, 682, 682, 715, 722, 722, 747], "ζ = 1/4*": [57, 73, 83, 107, 111, 118, 125, 134, 142, 153, 165, 182, 198, 205, 239, 244, 265, 268, 295, 320, 329, 337, 343, 346, 347, 355, 382, 387, 387, 395, 483, 493, 493, 498, 504, 509, 519, 524, 537, 549, 597, 602, 610, 612, 613, 618, 633, 656, 674, 676, 711, 714, 728, 733], "ζ = 1/2": [57, 88, 103, 108, 117, 118, 119, 125, 151, 151, 175, 187, 205, 213, 257, 259, 268, 270, 303, 304, 315, 315, 316, 331, 334, 336, 383, 389, 395, 404, 490, 494, 498, 498, 506, 513, 520, 526, 529, 535, 598, 605, 621, 624, 626, 628, 644, 645, 664, 665, 707, 710, 724, 730]}, "(ζ, ζ, 0)": {"ζ = 0": [0, 0, 0, 108, 108, 112, 112, 145, 146, 148, 166, 175, 213, 217, 227, 229, 268, 268, 291, 330, 335, 354, 354, 354, 354, 377, 378, 385, 386, 388, 474, 489, 490, 495, 503, 512, 512, 528, 547, 564, 585, 587, 593, 611, 611, 611, 626, 666, 682, 682, 715, 722, 722, 747], "ζ = 1/3*": [91, 91, 104, 104, 115, 127, 135, 135, 151, 160, 160, 161, 223, 223, 230, 240, 276, 277, 289, 289, 321, 321, 342, 345, 345, 352, 361, 361, 397, 405, 490, 492, 492, 493, 514, 515, 515, 523, 533, 533, 612, 619, 619, 621, 621, 627, 632, 632, 671, 672, 709, 709, 724, 726], "ζ = 1/2": [57, 88, 103, 108, 117, 118, 119, 125, 151, 151, 175, 187, 205, 213, 257, 259, 268, 270, 303, 304, 315, 315, 316, 331, 334, 336, 383, 389, 395, 404, 490, 494, 498, 498, 506, 513, 520, 526, 529, 535, 598, 605, 621, 624, 626, 628, 644, 645, 664, 665, 707, 710, 724, 730]}, "(0, 0, ζ)": {"ζ = 0": [0, 0, 0, 108, 108, 112, 112, 145, 145, 148, 175, 186, 213, 223, 227, 227, 268, 268, 302, 330, 335, 335, 354, 354, 354, 377, 378, 385, 386, 388, 474, 474, 489, 490, 503, 503, 512, 512, 547, 553, 585, 585, 587, 593, 611, 611, 666, 666, 682, 682, 715, 722, 732, 747], "ζ = 1/4*": [32, 32, 48, 88, 88, 126, 126, 128, 143, 143, 184, 188, 216, 223, 233, 233, 262, 262, 303, 320, 339, 339, 351, 352, 363, 379, 379, 384, 385, 385, 476, 476, 486, 486, 505, 506, 511, 512, 548, 552, 588, 588, 588, 592, 607, 607, 669, 669, 680, 680, 716, 720, 738, 747], "ζ = 1/2": [62, 62, 62, 62, 91, 91, 137, 137, 137, 137, 190, 190, 220, 220, 247, 247, 247, 247, 308, 308, 346, 346, 346, 346, 376, 376, 382, 382, 382, 382, 480, 480, 480, 480, 509, 509, 509, 509, 550, 550, 590, 590, 597, 597, 597, 597, 675, 675, 675, 675, 718, 718, 745, 745]}}, "density_of_states": {"bin_width_cm-1": 40, "percent_of_modes": [0, 2, 8, 8, 5, 4, 6, 6, 9, 7, 1, 0, 12, 6, 2, 11, 6, 4, 3]}, "mean_frequency_cm-1": 396, "mean_frequency_by_element_cm-1": {"Ho": 125, "Cr": 333, "Te": 263, "O": 474}, "debye_temperature_of_the_mean_frequency_K": 760, "widest_gap_cm-1": 65, "branch_groups": [{"branches": 30, "range_cm-1": [0, 409], "kinetic_energy_percent": {"O": 48, "Ho": 20, "Te": 17, "Cr": 15}}, {"branches": 10, "range_cm-1": [474, 565], "kinetic_energy_percent": {"O": 87, "Cr": 11}}, {"branches": 10, "range_cm-1": [585, 682], "kinetic_energy_percent": {"O": 93}}, {"branches": 4, "range_cm-1": [697, 747], "kinetic_energy_percent": {"O": 94}}], "zero_point_energy_meV_per_atom": 73.7, "vibrational_free_energy_meV_per_atom": {"50 K": 74, "100 K": 72, "200 K": 65, "298 K": 50, "600 K": -28, "1000 K": -187}, "vibrational_entropy_J_per_K_mol_atoms": {"50 K": 1.0, "100 K": 4.0, "200 K": 10.9, "298 K": 17.3, "600 K": 31.8, "1000 K": 43.8}, "isochoric_heat_capacity_J_per_K_mol_atoms": {"50 K": 2.4, "100 K": 6.6, "200 K": 13.7, "298 K": 18.1, "600 K": 22.8, "1000 K": 24.1}, "isochoric_specific_heat_at_298_K_J_per_g_K": 0.37, "mean_on_site_force_constant_N_per_m": {"Ho": 187, "Cr": 404, "Te": 754, "O": 240}, "rms_displacement_along_one_axis_at_298_K_Å": {"Ho": 0.065, "Cr": 0.058, "Te": 0.053, "O": 0.074}, "rms_displacement_along_one_axis_at_0_K_Å": {"Ho": 0.031, "Cr": 0.036, "Te": 0.028, "O": 0.053}, "rms_displacement_by_axis_at_298_K_Å": {"Ho": {"c": 0.059, "perpendicular to c": 0.068}, "Cr": {"c": 0.067, "perpendicular to c": 0.054}, "Te": {"c": 0.058, "perpendicular to c": 0.05}, "O": {"c": 0.078, "perpendicular to c": 0.073}}}, "ground_state": {"method": "r²SCAN+U", "program": "our DFT code", "energy_above_hull_meV_per_atom": 0, "magnetic_order_without_4f_moments": "antiferromagnetic"}, "notes_on_the_results": {"notes": ["The optical frequencies at Γ are without the shift of the longitudinal modes, which takes none above the highest.", "The zone's boundary is listed only where a wave doubles the cell. The softest mode there has 65% of its kinetic energy on Ho and 19% on Te, and moves the atoms mostly perpendicular to c. Ho moves furthest.", "The forces are those of its calculated antiferromagnetic order at 0 K.", "The remaining notes are on the crystal's structure and ground state.", "Learned potentials relaxed some other structures of this formula and put them higher, and DFT didn't calculate them, so one may still be lower."]}, "run_times": {"this_property": ["Our DFT code, r²SCAN+U single point, 134 runs (spin-polarised): from 27 s (36 atoms, 32 k-points) to 97 s (72 atoms, 16 k-points) on 16 vCPUs, summing to 2.3 h.", "Our DFT code, PBEsol+U single point (36 atoms, 24 k-points, spin-polarised): 53 s on 4 vCPUs (AMD EPYC).", "Our DFT code, PBEsol+U single point (36 atoms, 90 k-points, spin-polarised): 42 s on 16 vCPUs (AMD EPYC).", "Our DFT code, PBEsol+U relaxation (36 atoms, 24 k-points, spin-polarised, 5 steps): 84 s on 16 vCPUs (AMD EPYC).", "Our DFT code, PBEsol+U single point with band energies, 3 runs (36 atoms, 90 k-points, spin-polarised): from 50 s (bands at 16 k-points) to 56 s (bands at 47 k-points) on 16 vCPUs (AMD EPYC), summing to 2.6 min.", "Our DFT code, PBEsol+U DFPT permittivity and Born charges with their ground state (36 atoms, 45 k-points, 96-point k-mesh for the field's response in a reduced basis, spin-polarised): 12 min on 16 vCPUs (AMD EPYC).", "phonopy, phonon spectrum and thermal properties from given force constants (18 atoms): 8 s on 4 vCPUs (AMD EPYC).", "phonopy, phonon density of states from given force constants (18 atoms): 5 s on 4 vCPUs (AMD EPYC).", "phonopy, phonon dispersion from given force constants (18 atoms): 2 s on 4 vCPUs (AMD EPYC).", "Together these used 41 vCPU-hours."]}}